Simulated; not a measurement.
{"formula": "Y2PSe", "space_group": "R-3m", "property": "plasma frequency and Fermi velocity", "method": {"name": "r²SCAN", "program": "The DFT code and BoltzTraP2 26.3.1", "known_error": "In our tests on 28 metals, its plasma frequencies missed the measured ones by 13% in the median and were mostly too high, most of all in the magnets Fe and FeSn, at 1.7 and 2.6 times the measured."}, "notes": ["BoltzTraP2 interpolated the bands from 663 irreducible k-points. The sums over the Fermi surface are at 300 K, without spin–orbit coupling. The plasma frequency is Drude's, unscreened. All electrons are taken to have one mean free path λ, which isn't calculated. Correlations that make electrons heavier are left out."], "structure": {"cell": {"a": 4.024, "c": 20.064}, "sites": [["Y", "6c", 0, 0, 0.2572], ["P", "3a", 0, 0, 0], ["Se", "3b", 0, 0, 0.5]], "relaxed_in": "r²SCAN", "starting_structure": "a calculated one from the Alexandria database"}, "values": {"plasma_frequency_eV": 4.56, "rms_fermi_velocity_1e5_m_per_s": 7.48, "resistivity_times_mean_free_path_1e-16_ohm_m2": 18.3, "lowest_plasma_frequency_eV": 3.84, "highest_plasma_frequency_eV": 4.88, "resistivity_times_mean_free_path_along_best_axis_1e-16_ohm_m2": 16.1, "resistivity_times_mean_free_path_along_worst_axis_1e-16_ohm_m2": 25.0}, "ground_state": {"method": "r²SCAN", "program": "dft", "energy_above_hull_meV_per_atom": 0, "magnetic_order": "none"}, "notes_on_the_results": {"notes": ["The plasma frequency is 4.88 eV in the ab plane and 3.84 along c, with a root mean square of 4.56. On their own k-mesh, these sums have 0.33 states per eV and atom at the Fermi level.", "The resistivity times λ is 16.1 × 10⁻¹⁶ Ω m² in the ab plane and 25.0 along c, with a harmonic mean of 18.3."]}, "run_times": {"this_property": ["r²SCAN single point with band energies, 4 runs (4 atoms, 500 k-points): from 8 s (bands at 98 k-points) to 13 s (bands at 320 k-points) on 4 vCPUs (AMD EPYC), summing to 43 s.", "r²SCAN single point with band energies (4 atoms, 500 k-points, bands at 663 k-points): 6 s on 16 vCPUs (AMD EPYC).", "BoltzTraP2, band interpolation and Boltzmann transport, 3 runs (4 atoms, 3 bands): from 5 s (213 irreducible k-points) to 6 s (663 irreducible k-points) on 4 vCPUs (AMD EPYC), summing to 17 s.", "Together these used 5.6 vCPU-minutes."]}}